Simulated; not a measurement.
{"formula": "Lu3Ga5O12", "space_group": "Ia-3d", "property": "orbital make-up of the electronic states", "method": {"name": "r²SCAN, with Löwdin's projections of the states", "program": "our DFT code", "known_error": "In our tests on 61 crystals, our DFT code and VASP agreed within 0.05 eV on a centre and 1 point on a share nine times in ten, but another choice of orbitals often changes a share by 10 to 60% of itself, and typically moves a centre by 0.1 eV, or by 0.3 for an early metal's d and 0.7 for a metal's p."}, "notes": ["Our DFT code projects the states on free atoms' orbitals, made orthogonal by Löwdin's method, and our own script averages over energy, so counts and shares are approximate.", "A shell's centre is the mean energy of the middle 80% of its filled states, over all its element's atoms, and its marks are the means around their 10% and 90% points. Its count includes its share of the bonds, so a formally empty shell has one too.", "What a shell has below the lowest energy that is counted, as in the 2s bands of N, O and F, is left out, so its count can be short.", "Energies are from the valence-band top, and states are counted down to −12 eV, or −17 for Ga 4s. A shell may have gaps between its marks, so its centre is a mean and needn't be a level. Weight in a distant band can pull a mark far out, and the centre too.", "The shares of the highest filled and the lowest empty state are means over any states that are degenerate with them. Those within 0.3 eV can differ, since a flatter band nearby can outweigh that state.", "The d shell of Lu is wide enough to take in part of the neighbours' states, so its weight in the filled states can be too high.", "r²SCAN puts Lu's filled 4f levels too high, so their centre is too shallow, and their share of the highest filled states can be too high.", "These states are calculated without spin–orbit coupling, which would split Lu 4f.", "The remaining notes are on the crystal's structure and ground state.", "The gap in r²SCAN is typically 20 to 30% too narrow, by our tests."], "caution": "Some of these results are doubtful; see the notes after them.", "structure": {"cell": {"a": 12.172}, "sites": [["Lu", "24c", 0.125, 0, 0.25], ["Ga", "16a", 0, 0, 0], ["Ga", "24d", 0.375, 0, 0.25], ["O", "96h", 0.0266, 0.0569, 0.6505]], "relaxed_in": "r²SCAN", "starting_structure": "a calculated one from the Materials Project"}, "values": {"filled_shells": {"Lu 5d": {"electrons_per_atom": 1.1, "centre_eV": -2.62, "lower_mark_eV": -5.2, "upper_mark_eV": -0.8}, "Lu 4f": {"electrons_per_atom": 14.0, "centre_eV": -1.69, "lower_mark_eV": -2.0, "upper_mark_eV": -1.2}, "Ga 4s": {"electrons_per_atom": 0.5, "centre_eV": -5.26, "lower_mark_eV": -6.5, "upper_mark_eV": -2.8}, "Ga 4p": {"electrons_per_atom": 0.8, "centre_eV": -3.18, "lower_mark_eV": -4.9, "upper_mark_eV": -1.3}, "O 2p": {"electrons_per_atom": 5.0, "centre_eV": -2.02, "lower_mark_eV": -4.7, "upper_mark_eV": -0.4}}, "shares_within_0.3_eV_of_the_valence_band_top_percent": {"O 2p": 86, "Lu 4f": 10, "Lu 5d": 1, "Ga 4p": 1, "the rest": 3}, "shares_within_0.3_eV_of_the_conduction_band_bottom_percent": {"Ga 4s": 37, "O 2p": 7, "Lu 5d": 2, "Ga 4p": 1, "the rest": 53}, "shares_of_the_highest_filled_state_percent": {"O 2p": 88, "Lu 4f": 8, "Lu 5d": 1, "the rest": 3}, "shares_of_the_lowest_empty_state_percent": {"Ga 4s": 37, "O 2p": 4, "Lu 5d": 2, "the rest": 57}}, "ground_state": {"method": "r²SCAN", "program": "our DFT code", "energy_above_hull_meV_per_atom": 0, "magnetic_order": "none"}, "notes_on_the_results": {"notes": ["The rest of the states lies in shells that aren't named, such as most elements' outer s, or in no orbital, as between the atoms. At the conduction-band bottom it is so large that the named shells are a poor description. Most metals' empty p shells aren't projected on, so their neighbours' counts and shares take in part of that weight."]}, "run_times": {"this_property": ["Our DFT code, r²SCAN single point with density of states (80 atoms, 3×3×3 k-mesh, 7×7×7 k-mesh for the density of states): 2.8 min on 16 vCPUs (AMD EPYC)."]}}